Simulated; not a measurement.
{"material": "perovskite BaZrO₃ with 1 Ba vacancy and 1 O vacancy in 8 formula units, in the lowest arrangement found, stress-free", "wanted": "its permittivity, soft modes and gap, as a capacitor's dielectric", "series": ["perovskite BaMO₃ with 1 Ba vacancy and 1 O vacancy in 8 formula units, in the lowest arrangement found, stress-free: M changes", "perovskite AZrO₃ with 1 A vacancy and 1 O vacancy in 8 formula units, in the lowest arrangement found, stress-free: A changes"], "method": "Plane-wave PAW DFT in VASP 6.6.1 (a patched build, r10), at 0 K and without spin, in a neutral periodic cell, Ba₇Zr₈O₂₃. It has a cutoff of 600 eV, mostly the GW potentials, a correction for Pulay stress, and 8 k-points, moved a quarter of a step off Γ. The learned potential PET-MAD relaxed all 2 distinct arrangements of the added and missing atoms. It then searched for distortions from 35 shaken starts, and PBEsol relaxed its lowest minimum. Each functional relaxed the atoms and the lattice itself, and went on downhill wherever a vibration at Γ was unstable, alone or with a strain, whose stiffness was taken from the learned potential. So only distortions with this cell's period were tried. Force constants are by central differences: along all 111 directions in PBEsol, and along the soft and polar ones (19 in r²SCAN+rVV10 and 18 in the LDA) in the others, with PBEsol's between the rest. Optical permittivities and Born charges are by perturbation theory, which VASP doesn't have for meta-GGAs. So each permittivity that is labelled r²SCAN+rVV10 has that functional's structure and forces, but PBEsol's optical part and Born charges on that structure. For fields of 1 MV/cm, the atoms are relaxed at fixed strain under the field's forces on their zero-field Born charges, with the symmetry that the field leaves. Gaps are on a finer mesh through Γ. A hybrid's is for the r²SCAN+rVV10 structure, as PBEsol's gap there plus the hybrid's change from it on a coarse mesh. The dielectric-dependent hybrid is PBE0 with its share of exact exchange set to 1 over PBEsol's mean optical permittivity there.", "definitions": "Permittivities are relative and at fixed strain, for one domain with classical ions at 0 K, and have no part from moving walls, hopping defects or carriers. a, b and c are the conventional axes of the ideal perovskite structure, as this cell deforms them. Where it shears them, values along a, b and c are along the three perpendicular directions that lie nearest to them. A mean is a third of the trace. A numerical range is for every force constant being 0.1 eV/Å² stiffer or softer, and a permittivity is given as over a value where a direction that carries a dipole is too flat to resolve. The permittivity between two fields is the change in electric displacement over the change in field, each applied to the relaxed cell. An axis's soft mode is the lowest transverse vibration that gives at least a tenth of the ions' permittivity along it, or else the one that gives most. Where several give about a tenth, a slight change in the forces can change which that is. A negative frequency is an imaginary one. A polar distortion is one that allows a polarisation which the ions on their ideal sites wouldn't, and may be only a dopant's off-centring. Shifts are from the nearest ideal sites, less the anions' mean shift. Their polarisation has no part from the electrons, and includes that of the atoms that move around a dopant or vacancy, which isn't ferroelectricity. Space groups hold within 0.012 Å, and coordinations are Hoppe's effective ones. A cell's framework is the bonds of the cations on Zr's sites, up to 1.3 times each one's mean length. The cell counts as its phase while it keeps most of the ideal framework's bonds, gains few others, and keeps roughly its shape, so it may be tilted, distorted, or rebuilt around a dopant.", "known_errors": ["Against measurements, where the first method is judged by marks that were set beforehand. In these checks alone, a cell with any polar distortion counts as having a 1/ε of 0, since none of the measured crystals is ferroelectric.", "1/ε of zirconates, hafnates, scandates and like perovskites at room temperature, in r²SCAN+rVV10, PBEsol and the LDA: 22 values are off by a mean 10%, 13% and 11%, or with signs −2.5%, −8% and −2.3% (mark 20%). That passes.", "1/ε between undoped oxides or their axes, in r²SCAN+rVV10, PBEsol and the LDA: 20 changes are off by 23%, 24% and 26% of their mean size (mark 50%); the sign is right in 20, 20 and 20 of 20 (mark 80%). That passes. Scored again afterwards, with each polar cell's own permittivity: 20 changes are off by 24%, 26% and 26% of their mean size; the sign is right in 20, 19 and 20 of 20.", "1/ε with doping or alloying, in rutile, perovskites and MgO, where Al in rutile has only a sign, in r²SCAN+rVV10, PBEsol and the LDA: 7 changes are off by 132%, 122% and 136% of their mean size (mark 50%); the sign is right in 8, 5 and 7 of 10 (mark 80%). That misses. Scored again afterwards, with each polar cell's own permittivity: 7 changes are off by 62%, 72% and 63% of their mean size; the sign is right in 8, 6 and 7 of 10.", "The permittivity in a field has no check against measurements for such oxides.", "Undoped oxides' soft modes at room temperature, in r²SCAN+rVV10, PBEsol and the LDA: 11 values are off by a mean 17%, 27% and 15%, or with signs −14%, −27% and −9% (mark 15%). That misses.", "Undoped oxides' lattice constants at room temperature, in r²SCAN+rVV10, PBEsol and the LDA: 12 values are off by a mean 0.2%, 0.3% and 1.2%, or with signs −0.2%, −0.3% and −1.2% (mark 0.5%). That passes.", "Undoped oxides' optical permittivity, which for the first method is PBEsol's on its structure, in r²SCAN+rVV10, PBEsol and the LDA: 7 values are off by a mean 15%, 16% and 15%, or with signs 15%, 16% and 15% (mark 10%). That misses.", "Undoped oxides' gaps, mostly optical ones, in HSE06, the dielectric-dependent hybrid, r²SCAN+rVV10, PBEsol and the LDA: 18 values are off by a mean 8%, 6%, 29%, 42% and 40%, or with signs −2.6%, 3.0%, −29%, −42% and −40% (mark 10%); 11 changes are off by 38%, 20%, 38%, 48% and 43% of their mean size (mark 50%); the sign is right in 10, 11, 10, 9 and 10 of 11 (mark 80%). That passes.", "A ferroelectric cell's permittivity is that of one frozen domain. So a dopant or strain that makes it more polar can lower it here, and yet raise it at room temperature, by bringing the Curie point nearer. No such permittivity has a check against measurements.", "A finer k-mesh moved a soft mode's force constant by up to 0.1 eV/Å² in rutile, anatase and SrTiO₃, which is about 3% of a permittivity of 100, and 30% of one of 1,000. Equivalent axes can differ by as much. Four cases were repeated whole on finer meshes, which moved their gaps by under 1%.", "In the first 63 repeats in Quantum ESPRESSO, with other potentials, PBEsol's 1/ε differed by a median 3%. Soft crystals differed more: KTaO₃'s permittivity was about 330 here and 2,500 there, and BaO's 109 and 75.", "A doped cell is one arrangement, and not an average over them. So the arrangement, and the cell's shape, can decide the sign of a change, and of a trend with the share.", "The learned potential slightly favours polar forms. Of the first 135 cells that were searched again from another seed, two ended lower, by 1 and 4 meV per formula unit. "], "static_permittivity_along_a_b_c": {"r²SCAN+rVV10": [34.1, 34.1, 36.2], "PBEsol": [39.0, 39.0, 42.8], "LDA": [35.5, 35.5, 37.8]}, "mean_static_permittivity": {"r²SCAN+rVV10": 34.8, "PBEsol": 40.3, "LDA": 36.3}, "principal_static_permittivities": {"r²SCAN+rVV10": [33.1, 35.2, 36.2], "PBEsol": [37.8, 40.2, 42.8], "LDA": [34.9, 36.0, 37.8]}, "optical_permittivity_along_a_b_c": {"PBEsol on the r²SCAN+rVV10 structure": [4.81, 4.81, 4.72], "PBEsol": [4.8, 4.8, 4.72], "LDA": [4.8, 4.8, 4.71]}, "along c (the most polarisable axis in PBEsol)": {"static_permittivity's_numerical_range": {"r²SCAN+rVV10": [35.3, 37.2], "PBEsol": [41.3, 44.3], "LDA": [36.7, 39.1]}, "permittivity_between_fields_of_±1_MV_per_cm": {"r²SCAN+rVV10": 36.0, "PBEsol": 42.4, "LDA": 37.8}, "polarisation_gained_in_each_field_uC_per_cm2": {"r²SCAN+rVV10": [3.1, 3.1], "PBEsol": [3.67, 3.67], "LDA": [3.26, 3.26]}, "energy_stored_in_each_field_J_per_cm3": {"r²SCAN+rVV10": [1.54, 1.54], "PBEsol": [1.82, 1.82], "LDA": [1.62, 1.62]}}, "soft_mode_along_a_b_c_per_cm": {"r²SCAN+rVV10": [202, 202, 100], "PBEsol": [195, 195, 91], "LDA": [203, 203, 93]}, "its_share_of_the_ions'_permittivity": {"r²SCAN+rVV10": [0.16, 0.16, 0.21], "PBEsol": [0.17, 0.17, 0.26], "LDA": [0.12, 0.12, 0.24]}, "the_cell's_lowest_and_highest_optical_vibration_per_cm": {"PBEsol": [50, 847]}, "gap_eV": {"r²SCAN+rVV10": 2.92, "PBEsol": 2.66, "LDA": 2.67, "HSE06": 4.01, "dielectric-dependent hybrid": 4.39}, "dielectric-dependent_hybrid's_share_of_exact_exchange": 0.209, "space_group": {"r²SCAN+rVV10": "Amm2, whose arrangement is itself polar", "PBEsol": "Amm2, whose arrangement is itself polar", "LDA": "Amm2, whose arrangement is itself polar"}, "a_b_c_A": {"r²SCAN+rVV10": [4.17, 4.17, 4.204], "PBEsol": [4.156, 4.156, 4.191], "LDA": [4.125, 4.125, 4.159]}, "angles_deg": {"r²SCAN+rVV10": [90.0, 90.0, 90.2], "PBEsol": [90.0, 90.0, 90.2], "LDA": [90.0, 90.0, 90.2]}, "volume_per_formula_unit_A3": {"r²SCAN+rVV10": 73.11, "PBEsol": 72.4, "LDA": 70.78}, "mean_polar_shift_of_Zr_along_a_b_c_A": {"r²SCAN+rVV10": [-0.021, -0.021, 0.0], "PBEsol": [-0.026, -0.026, 0.0], "LDA": [-0.027, -0.027, 0.0]}, "polarisation_of_the_ions'_shifts_by_formal_charges_uC_per_cm2": {"r²SCAN+rVV10": 4.7, "PBEsol": 6.1, "LDA": 6.3}, "mean_angle_at_the_anions_that_join_octahedra_deg": {"r²SCAN+rVV10": 170.5, "PBEsol": 170.0, "LDA": 169.6}, "what_explains_them_in_r²SCAN+rVV10": {"by_element": {"Ba": {"mean_bond_A": 2.91, "shortest_bond_A": 2.762, "coordination": 10.9, "largest_shift_A": 0.17, "mean_PBEsol_born_charge_along_a_b_c_e": [2.64, 2.64, 2.79]}, "Zr": {"mean_bond_A": 2.088, "shortest_bond_A": 1.953, "coordination": 5.7, "largest_shift_A": 0.15, "mean_PBEsol_born_charge_along_a_b_c_e": [6.05, 6.05, 5.55]}, "O": {"largest_shift_A": 0.3, "mean_PBEsol_born_charge_along_a_b_c_e": [-2.91, -2.91, -2.78]}}, "framework's_bonds": {"ideal": 46, "lost": 0, "new": 0}, "cations_on_the_sites_beside_each_anion_vacancy": ["Zr Zr"], "valence_edge": {"over_the_mean_potential_at_the_oxygen_cores_eV": 121.83, "elements'_shares": {"O": 0.99}}, "conduction_edge": {"over_the_mean_potential_at_the_oxygen_cores_eV": 124.75, "elements'_shares": {"Zr": 0.52, "O": 0.34, "Ba": 0.13}}}, "changes": {"from": "perovskite BaZrO₃, stress-free", "1000 over the mean static permittivity": {"r²SCAN+rVV10": 8.1, "PBEsol": 6.8, "LDA": 7.1, "methods_agree_on_the_sign": "yes"}, "the permittivity between fields of ±1 MV/cm along the most polarisable axis": {"r²SCAN+rVV10": -12.4, "PBEsol": -13.8, "LDA": -12.0, "methods_agree_on_the_sign": "yes"}, "the gap, in eV": {"r²SCAN+rVV10": -0.82, "PBEsol": -0.59, "LDA": -0.61, "HSE06": -0.74, "dielectric-dependent hybrid": -0.68, "methods_agree_on_the_sign": "yes"}}, "r²SCAN+rVV10_structure": {"cell_A": [[8.34, -0.013, 0.0], [-0.013, 8.34, 0.0], [0.0, 0.0, 8.409]], "fractional_positions": {"Ba": "0.9821 0.0059 0.0000; 0.9905 0.0066 0.5000; 0.9924 0.4924 0.0000; 0.9914 0.4914 0.5000; 0.5072 0.0072 0.5000; 0.5059 0.4821 0.0000; 0.5066 0.4905 0.5000", "Zr": "0.2506 0.2462 0.2511; 0.2506 0.2462 0.7489; 0.2536 0.7536 0.2319; 0.2536 0.7536 0.7681; 0.7452 0.2452 0.2465; 0.7452 0.2452 0.7535; 0.7462 0.7506 0.2511; 0.7462 0.7506 0.7489", "O": "0.2431 0.2650 0.0000; 0.9999 0.2507 0.2474; 0.2458 0.9945 0.2840; 0.2471 0.2569 0.5000; 0.9999 0.2507 0.7526; 0.2458 0.9945 0.7160; 0.2445 0.7445 0.0000; 0.0082 0.7495 0.2688; 0.2495 0.5082 0.2688; 0.0082 0.7495 0.7312; 0.2495 0.5082 0.7312; 0.7579 0.2579 0.0000; 0.4988 0.2611 0.2563; 0.7611 0.9988 0.2563; 0.7509 0.2509 0.5000; 0.4988 0.2611 0.7437; 0.7611 0.9988 0.7437; 0.7650 0.7431 0.0000; 0.4945 0.7458 0.2840; 0.7507 0.4999 0.2474; 0.7569 0.7471 0.5000; 0.4945 0.7458 0.7160; 0.7507 0.4999 0.7526"}}, "run_times": ["a search with the learned potential PET-MAD (38 atoms): 110 s on 16 vCPUs (Intel Xeon).", "PBEsol relaxation in VASP, 2 runs (38 atoms): 427 to 569 s each on 32 vCPUs (AMD EPYC).", "PBEsol forces on displaced atoms in VASP, 4 runs (38 atoms): 1,759 to 2,317 s each on 32 vCPUs (AMD EPYC).", "r²SCAN+rVV10 relaxation in VASP, 2 runs (38 atoms): 902 to 1,996 s each on 32 vCPUs (Intel Xeon).", "PBEsol permittivity and Born charges by perturbation theory in VASP, 2 runs (38 atoms): 2,232 to 2,319 s each on 32 vCPUs (Intel Xeon).", "r²SCAN+rVV10 forces on displaced atoms in VASP, 3 runs (38 atoms): 934 to 1,990 s each on 32 vCPUs (AMD EPYC, Intel Xeon).", "r²SCAN+rVV10 relaxation under constant forces in VASP (38 atoms): 1,651 s on 32 vCPUs (Intel Xeon).", "r²SCAN+rVV10 levels on a fine mesh in VASP (38 atoms): 1,038 s on 32 vCPUs (Intel Xeon).", "PBEsol relaxation under constant forces in VASP (38 atoms): 341 s on 32 vCPUs (AMD EPYC).", "PBEsol levels on a fine mesh in VASP, 2 runs (38 atoms): 466 to 772 s each on 32 vCPUs (AMD EPYC, Intel Xeon).", "LDA relaxation in VASP (38 atoms): 432 s on 32 vCPUs (AMD EPYC).", "LDA forces on displaced atoms in VASP, 2 runs (38 atoms): 157 to 902 s each on 32 vCPUs (Intel Xeon).", "LDA permittivity and Born charges by perturbation theory in VASP (38 atoms): 2,320 s on 32 vCPUs (Intel Xeon).", "LDA relaxation under constant forces in VASP (38 atoms): 227 s on 32 vCPUs (Intel Xeon).", "LDA levels on a fine mesh in VASP (38 atoms): 354 s on 32 vCPUs (Intel Xeon).", "HSE06 single point in VASP (38 atoms): 746 s on 32 vCPUs (Intel Xeon).", "dielectric-dependent hybrid single point in VASP (38 atoms): 1,128 s on 32 vCPUs (AMD EPYC)."]}